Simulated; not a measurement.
{"formula": "Ir2B", "space_group": "Fdd2", "property": "plasma frequency and Fermi velocity", "method": {"name": "r²SCAN", "program": "The DFT code and BoltzTraP2 26.3.1", "known_error": "In our tests on 28 metals, its plasma frequencies missed the measured ones by 13% in the median and were mostly too high, most of all in the magnets Fe and FeSn, at 1.7 and 2.6 times the measured."}, "notes": ["BoltzTraP2 interpolated the bands from 619 irreducible k-points. The sums over the Fermi surface are at 300 K, without spin–orbit coupling. The plasma frequency is Drude's, unscreened. All electrons are taken to have one mean free path λ, which isn't calculated. Correlations that make electrons heavier are left out."], "caution": "The crystal's structure or ground state is in some doubt; see the notes after the results.", "structure": {"cell": {"a": 8.612, "b": 10.273, "c": 6.616}, "sites": [["Ir", "16b", 0.0158, 0.1307, 0], ["Ir", "16b", 0.0651, 0.1145, 0.5737], ["B", "16b", 0.0475, 0.2263, 0.2825]], "relaxed_in": "r²SCAN", "starting_structure": "a calculated one from the Alexandria database"}, "values": {"plasma_frequency_eV": 3.02, "rms_fermi_velocity_1e5_m_per_s": 2.23, "resistivity_times_mean_free_path_1e-16_ohm_m2": 13.2, "lowest_plasma_frequency_eV": 2.76, "highest_plasma_frequency_eV": 3.35, "resistivity_times_mean_free_path_along_best_axis_1e-16_ohm_m2": 11.8, "resistivity_times_mean_free_path_along_worst_axis_1e-16_ohm_m2": 14.1}, "ground_state": {"method": "r²SCAN", "program": "dft", "energy_above_hull_meV_per_atom": 86, "magnetic_order": "none"}, "notes_on_the_results": {"notes": ["The plasma frequency is 3.35 eV along a, 2.92 along c and 2.76 along b, with a root mean square of 3.02. On their own k-mesh, these sums have 0.86 states per eV and atom at the Fermi level.", "The resistivity times λ is 11.8 × 10⁻¹⁶ Ω m² along a, 13.9 along c and 14.1 along b, with a harmonic mean of 13.2.", "The remaining notes are on the crystal's structure and ground state.", "The crystal lies 86 meV per atom above another structure of this formula, one from our own calculations in space group P2_1/m."]}, "run_times": {"this_property": ["r²SCAN single point with band energies, 5 runs (12 atoms, 7×7×7 k-mesh): from 15 s (bands at 106 k-points) to 38 s (bands at 619 k-points) on 16 vCPUs (AMD EPYC), summing to 2.0 min.", "BoltzTraP2, band interpolation and Boltzmann transport, 3 runs (12 atoms, 8 bands): from 5 s (106 irreducible k-points) to 7 s (619 irreducible k-points) on 4 vCPUs (AMD EPYC), summing to 17 s.", "Together these used 34 vCPU-minutes."]}}